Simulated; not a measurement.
{"formula": "Cs5OsO6", "space_group": "C2/m", "property": "orbital make-up of the electronic states", "method": {"name": "r²SCAN, with Löwdin's projections of the states", "program": "our DFT code", "known_error": "In our tests on 61 crystals, our DFT code and VASP agreed within 0.05 eV on a centre and 1 point on a share nine times in ten, but another choice of orbitals often changes a share by 10 to 60% of itself, and typically moves a centre by 0.1 eV, or by 0.3 for an early metal's d and 0.7 for a metal's p."}, "notes": ["Our DFT code projects the states on free atoms' orbitals, made orthogonal by Löwdin's method, and our own script averages over energy, so counts and shares are approximate.", "A shell's centre is the mean energy of the middle 80% of its filled states, over all its element's atoms, and its marks are the means around their 10% and 90% points. Its count includes its share of the bonds, so a formally empty shell has one too.", "What a shell has below the lowest energy that is counted, as in the 2s bands of N, O and F, is left out, so its count can be short.", "Energies are from the valence-band top, and states are counted down to −12 eV, or −17 for Cs 5p. A shell may have gaps between its marks, so its centre is a mean and needn't be a level. Weight in a distant band can pull a mark far out, and the centre too.", "The shares of the highest filled and the lowest empty state are means over any states that are degenerate with them. Those within 0.3 eV can differ, since a flatter band nearby can outweigh that state.", "The rest of the states lies in shells that aren't named, such as most elements' outer s, or in no orbital, as between the atoms. Most metals' empty p shells aren't projected on, so their neighbours' counts and shares take in part of that weight.", "The empty d shell of Cs isn't projected on, so the other atoms' shares take in part of that weight.", "These states are calculated without spin–orbit coupling, which would split Cs 5p and Os 5d, and could mix or swap the make-up of the band edges.", "The remaining notes are on the crystal's structure and ground state.", "The ground state's two gaps alone don't show whether spin–orbit coupling has inverted the bands.", "The magnetic orders were compared without spin–orbit coupling, which is strong on Os, and can change which is lowest.", "r²SCAN can choose the wrong magnetic order, or give one to a crystal that really has none."], "caution": "The crystal's structure or ground state is in some doubt; see the notes after the results.", "structure": {"cell": {"a": 6.956, "b": 12.065, "c": 6.699, "beta": 110.47}, "sites": [["Cs", "2a", 0, 0, 0], ["Cs", "4g", 0, 0.3374, 0], ["Cs", "4h", 0, 0.1676, 0.5], ["Os", "2d", 0, 0.5, 0.5], ["O", "4i", 0.3351, 0, 0.6805], ["O", "8j", 0.1701, 0.3885, 0.6734]], "relaxed_in": "r²SCAN", "starting_structure": "a calculated one, made by putting other elements into a structure from the Materials Project or the Crystallography Open Database and relaxing it with the learned potential PET-OMat"}, "values": {"filled_shells": {"Cs 5p": {"electrons_per_atom": 5.9, "centre_eV": -9.6, "lower_mark_eV": -10.5, "upper_mark_eV": -8.6}, "Os 5d": {"electrons_per_atom": 4.9, "centre_eV": -6.05, "lower_mark_eV": -6.8, "upper_mark_eV": -3.2}, "O 2p": {"electrons_per_atom": 5.0, "centre_eV": -3.32, "lower_mark_eV": -6.4, "upper_mark_eV": -1.9}}, "shares_within_0.3_eV_of_the_valence_band_top_percent": {"O 2p": 51, "Os 5d": 40, "the rest": 8}, "shares_within_0.3_eV_of_the_conduction_band_bottom_percent": {"O 2p": 48, "Os 5d": 44, "the rest": 8}, "shares_of_the_highest_filled_state_percent": {"O 2p": 52, "Os 5d": 41, "the rest": 7}, "shares_of_the_lowest_empty_state_percent": {"Os 5d": 44, "O 2p": 42, "the rest": 14}}, "ground_state": {"method": "r²SCAN", "program": "our DFT code", "energy_above_hull_meV_per_atom": 2, "magnetic_order": "antiferromagnetic"}, "notes_on_the_results": {"notes": ["The highest energy at which Cs 5p holds most of the states is −8.65 eV, and the next band begins 1.80 eV above that.", "The remaining notes are on the crystal's structure and ground state.", "Without a U, the gap in r²SCAN of a compound with moments on an open d shell can be several times too narrow."]}, "run_times": {"this_property": ["Our DFT code, r²SCAN single point with density of states (24 atoms, 60 k-points, 432-point k-mesh for the density of states, spin-polarised): 3.4 min on 16 vCPUs (Intel Xeon)."]}}